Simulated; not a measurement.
{"film": "amorphous Ga–Zn oxide (Ga:Zn = 1:5)", "defect": "one added F", "series": "Added F atoms in amorphous Ga–Zn oxide (Ga:Zn = 1:5), from site to site", "method": "Plane-wave PAW DFT in our DFT code, at the one k-point (¼, ¼, ¼) and at the film's own fixed lattice. r²SCAN found the structures, with the middle of a smooth cutoff at 330 eV in the searches and then at 540 eV. HSE06, DD-PBE0 and HISS are single points at those structures, at 510 eV. DD-PBE0 has 1/ε∞ = 0.288 of exact exchange, by the film's calculated ε∞, and HISS is a double range-separated hybrid. An even number of electrons was relaxed without spin, and then tested for a lower magnetic state in r²SCAN, but not in the hybrids. \"HSE06, relaxed\" is no single point, but has each structure converged again in HSE06. At each charge DFT relaxed starting structures about the site. Where a first round of those gave a form of the wanted sort, with an even number of electrons, a learned potential proposed more. The lowest form of that sort was taken, which needn't be the lowest in the cell. Where hops were searched, it then settled, step by step, into any lower minimum that it reaches with its charge kept, either over less than 0.2 eV or, if that minimum is no hop away, by a way no higher than its lowest hop. The film wasn't annealed about it. Only the ion F⁻ was searched, between the film's atoms or in the place of an O that it pushes out. The first starts lay within about 3.5 Å of the chosen O, and were followed wherever they relaxed to. A formation energy has the Fermi level at the same method's conduction edge, counts F from ½F₂ at rest, and has Kumagai and Oba's correction for a charge's images. The edges are from a 2×2×2 mesh through Γ. Electrons that spread over more than a quarter of the atoms are the band's, and give no value. Atoms' charges and spins, lengths and harmonic wavenumbers are r²SCAN's, the last with all but the defect's own atoms held. A free energy adds the ideal gases, those atoms' modes and an O₂'s spin states, less the chosen O's three modes for each O of the film that those atoms include or replace, and no other change in the film's vibrations or edges. To see whether the glass itself had relaxed, each of r²SCAN's forms was undone and relaxed, which can miss a gain. A form one hop away wasn't, and may include one. It's the end of a hop that was recorded, and others may end lower. In, Ga and Zn count as bonded to O, F or N within 2.65, 2.35 and 2.5 Å, and to Cl within 0.35 more. Two anions are bonded within 2.1 Å, or 2.3 with Cl. A metal's count of O leaves out an added O₂. Its bond to O is broken or made if it passes that length by 0.15 Å on both sides. Coordinates are in Å from the middle of the defect's anions, or from the O that has most of a lone hole, as are a form's distances to the chosen site and to other forms. The film's change leaves out any atom that is added or taken out, with its bonds.", "film's_making": "The film is modelled by 7 cubic, periodic and stoichiometric cells of 150 atoms, with no surface and no hydrogen of their own. A learned potential cooled each from a melt, at 30 K/ps from 1,900 to 700 K, at no pressure. Most compositions were cooled more slowly, but those like this one then tend to crystallise. 1 more of this film's cells was dropped for beginning to crystallise. r²SCAN relaxed the cells to zero pressure, though a cube keeps a shear stress of about 1 GPa, and aged them: it put a vacancy (neutral, and +2) or a proton at each O, or a hydride beside each metal atom, relaxed, undid that and relaxed again, and kept any form that was over 0.04 eV lower with no O–O or metal–metal bond. A wider search can still find lower ones. A sputtered or ALD film isn't made so, and its structure may differ.", "known_errors": "At 30 sites of ten such defects in three compositions, r²SCAN's search was repeated with up to twice the starts and other random shakes. Of their 55 forms, 51 kept their energy within 0.05 eV. The other four differed by 0.3 to 0.5 eV (20 to 35% of r²SCAN's mean gap), two each way, so a search can miss a lower form. In cells four times as large, relaxed again in r²SCAN at the lower cutoff and with no new search, 55 formation energies moved by 0.13 eV, and 39 levels by 0.12 (root mean squares; both about 9% of that gap). Those of charged added O, of two holes and of two trapped electrons moved by up to 0.5. At the same structures, 16 r²SCAN levels differed in VASP by 0.04 eV, and 47 formation energies by 0.08 (root mean squares; 3 and 6% of that gap).", "lab_check": "No energy or level of this defect in an amorphous film was compared with a measurement, so those and their trends with composition are unchecked. In crystals, the enthalpies of making ZnF₂ and GaF₃ from their metals' oxides and F₂, with O₂ given off, were compared with measured ones, at 298 K and with r²SCAN's harmonic modes. HSE06's were 2.5% off (0.05 eV for each F; a root mean square), within our bar of 0.2 eV, r²SCAN's and DD-PBE0's 3%, and HISS's 6%. HSE06's gap of amorphous InGaZnO₄ is 21% under measured ones, and DD-PBE0's and HISS's are 8 to 9% over.", "cell": {"atoms": "Ga12 Zn60 O78", "side_Å": 12.41, "film's_density_g/cm³": 5.27}, "site": "cell 3, site 84, an O that was chosen at random, apart from its cell's others", "cell's_gap_eV": {"r²SCAN": 1.32, "HSE06": 2.51, "DD-PBE0": 3.58, "HISS": 3.39, "HSE06, relaxed": 2.53}, "calculated_static_permittivity_in_the_correction": 11.1, "charges": [{"charge": "−1", "starting_structures": "45", "it_is": "a fluoride ion", "its_anions": [{"atom": "F", "its_metals_(and_how_many_O_each_has)": "Zn at 1.93 Å (3 O), Zn at 1.99 Å (4 O)", "Bader_charge_e": -0.8}], "from_the_chosen_site_Å": 2.43, "film's_change": {"furthest_move": "Zn by 1.66 Å", "move_over_0.5_Å": "1 Zn", "bonds_broken": "2 Zn–O"}, "atoms_within_3.5_Å_xyz": "F 0.00 0.00 0.00; Zn -1.78 -0.24 0.72; Zn 1.58 0.82 -0.88; O 0.14 1.17 -2.46; O -0.98 -0.78 2.50; O 1.95 -1.03 -1.76; O 2.47 0.96 0.98; O 1.23 -2.39 0.90; Zn 0.00 -0.71 -2.82; O -1.80 -2.28 0.48; Ga -0.45 -2.39 1.73; Zn 2.43 -0.88 1.55; O -1.92 -0.84 -2.18; Ga 1.46 -2.59 -0.92; Ga -1.81 -2.47 -1.33; O -3.15 0.97 0.66; O -0.09 -2.93 -1.84", "its_own_atoms'_wavenumbers_cm⁻¹": [468, 198, 129], "formation_energy_eV": {"r²SCAN": -3.33, "HSE06": -3.43, "DD-PBE0": -3.94, "HISS": -4.06, "HSE06, relaxed": -3.44}, "of_which_the_images'_correction_in_r²SCAN_eV": 0.11, "to_add_for_a_free_energy_eV": {"against": "1 bar of F₂", "100 °C": 0.31, "250 °C": 0.42}}], "note_on_the_runs": "A run of rough relaxations has up to four, with the time of all and the steps of the longest.", "run_times": ["rough r²SCAN relaxations of a search, in our DFT code, 14 runs (150 to 151 atoms): 62 to 1,504 s each on 4 vCPUs (AMD EPYC, Intel Xeon).", "relaxations with a learned potential, and not DFT (151 atoms): 5 s on one shared H100.", "r²SCAN relaxation and single point, in our DFT code, 2 runs (150 to 151 atoms): 212 to 292 s each on 8 vCPUs (Intel Xeon).", "single points in HSE06, DD-PBE0, HISS, with the search for lower states, in our DFT code, 2 runs (150 to 151 atoms): 37 to 57 s each on one H100.", "HSE06 relaxation and single point, in our DFT code, 2 runs (150 to 151 atoms): 21 to 26 s each on one H100.", "r²SCAN force constants by finite differences, in our DFT code, 2 runs (150 to 151 atoms): 196 to 218 s each on 8 vCPUs (Intel Xeon).", "the molecule F₂ in each method, with its modes, in our DFT code (2 atoms): 238 s on 8 vCPUs (AMD EPYC 9755).", "single points in r²SCAN, HSE06, DD-PBE0, HISS, with the search for lower states, in our DFT code (150 atoms): 154 s on one H100.", "single points in HSE06, with the search for lower states, in our DFT code (150 atoms): 33 s on one H100."]}